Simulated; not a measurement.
{"property": "XPS core-level shifts at a defect", "host": "monoclinic HfO₂", "formula": "HfO2", "space_group": "P2_1/c", "defect": "an interstitial Ag", "symbol": "Ag_i(+3)", "charge": 3, "series": ["Core-level shifts of the host's atoms around an interstitial guest in monoclinic HfO₂"], "method": "Every value is calculated by DFT, and not measured, in the plane-wave PAW program VASP 6.6.1. The cell has 144 sites, on a lattice from r²SCAN in our DFT code, with one mean-value k-point, a cutoff of 410 eV and the PAW files Ag, Hf_sv_GW and O. The start is the lowest state of this charge in an earlier search of many sites, shapes and spins, in r²SCAN and HSE06. Its relaxation is in the meta-GGA r²SCAN, as a closed shell. That state's bonds, charges and core levels are used to choose at most three atoms, within 5.5 Å of the defect. On that structure, r²SCAN, the screened hybrid HSE06 and the GGA PBEsol give each one's binding energy as the difference of two total energies (ΔSCF), without and with a whole core hole. Its electron leaves the cell, the valence electrons relax, and the atoms and the other core electrons are held. The hole has no spin, and there is no spin–orbit coupling. Such an energy holds a constant of the PAW file, so only its shift is given, from a reference in the same supercell. Our own code aligns each cell with the perfect one by its far atoms' core levels, and takes out the potential of a charged defect's images, as Kumagai and Oba's point charges (Phys. Rev. B 89, 195205) in the crystal's calculated static permittivity. Bader charges are from critic2, with the smooth valence density summed in the whole density's basins, so they can differ from all-electron ones. The warm-ups start from neutral atoms' density, which in a charged cell draws a harmless warning from VASP's mixer (BRMIX).", "definitions": "A positive shift is to a higher binding energy. It's that between two peaks of one sample, with one Fermi level, in the limit of few defects. A defect that moves the Fermi level also moves all the peaks together, which isn't counted. A charged defect's own potential is counted, with no screening by free carriers or by a nearby defect of the other sign. The initial-state part is from the Kohn–Sham core level in the ground state, and the screening part is the rest, which is negative where the electrons screen the hole better than at the reference. The final state is the one that an SCF with a closed shell reached, and there are no satellites, widths or intensities. Few atoms lie beside a dilute defect, so a shift doesn't show that its peak could be seen. A small v is a vacancy.", "lab_check": "This method missed its lab check, whose mark was a mean miss of 25%. On 36 shifts of a host's atom with one or two known bonds changed, r²SCAN's mean miss was 0.63 eV, or 56% of the measured shifts' mean size (59% in HSE06 and 52% in PBEsol). Of the 34 that were measured at 0.3 eV or more, it gave 33 the right sign and 1 almost no shift, but it gave the smaller shift of Si–H in silicon the wrong sign. All are lines of O, C, Si, Ge or As, so no metal's line was checked, and none was measured at a lone defect in a bulk crystal. They are of the same bond at a surface, at an interface or in a film, where its strain, screening and charge differ. Our shift was too large in 13 of the 14 where our defect was charged (mostly O–H), and too small in 15 of the 22 where it was neutral. On 6 shifts between two forms of a guest, mostly in heavily doped or implanted samples, r²SCAN's mean miss was 2.55 eV (89%), with every sign right. Most of that miss is from two shifts in SiO₂ between forms of opposite charge, which it made about 2.5 times too large.", "known_error": "In our tests in r²SCAN, a cell about twice as large moved 35 shifts at 16 charged defects by a mean 0.02 eV (1.5% of their mean size) and at most 0.08, and 12 shifts at 6 neutral ones by a mean 0.04 eV (6%) and at most 0.15, at a deep defect in silicon. A cutoff of 600 eV with harder PAW files for the light elements moved 20 shifts by a mean 0.01 eV (0.7%). Like atoms' core levels in the perfect cells differ by up to 0.04 eV, and mostly by under 0.01, so a shift of under 0.1 eV means little. Searching 47 defects again, with three times the random moves, found a state that was over 0.1 eV lower at 5 of their 154 stable charges (3%), all in oxides.", "notes": ["In our tests on a few gas molecules, this PAW file for Hf, with its frozen core, made Hf 4f shifts from the HfO₂ molecule's line about 0.3 eV (19%) larger than all-electron ΔSCF's in PySCF."], "lines": [{"line": "Ag 3d", "atom": "Ag1", "which": "the defect's own Ag", "neighbours_in_r²SCAN": "4 O at 1.97 to 1.98 Å and 2 Hf at 2.63 Å", "Bader_charge_in_r²SCAN_e": 1.01, "against": "the line of Ag_Hf(-3) in the same crystal", "no_value": {"r²SCAN": "With the core hole, the far atoms feel about half of the usual charge or less, by a rough test of ours. So unless a filled defect level is only polarised, the valence band may have given the defect much of an electron, leaving a hole spread over the cell, whose energy this cell can't give."}}, {"line": "O 1s", "atom": "O2", "which": "the O whose bonds the defect changes most, or one of several such, which is on or near a site of its own, 2.0 Å from the nearest part of the defect", "neighbours_in_r²SCAN": "1 Ag at 1.97 Å and 3 Hf at 2.16 to 2.25 Å", "Bader_charge_in_r²SCAN_e": -1.13, "against": "the line of O on the same kind of site in the perfect crystal", "shift_eV": {"r²SCAN": 1.49, "HSE06": 1.66, "PBEsol": 1.45}, "shift_from_the_mean_line_of_all_its_sites_eV": {"r²SCAN": 1.24, "HSE06": 1.4, "PBEsol": 1.21}, "agreement_between_methods": "The three methods agree on the sign. They span 0.21 eV, or 14% of their mean size.", "parts_in_r²SCAN_eV": {"initial_state": 2.1, "screening": -0.61}, "alignment_and_images_included_in_r²SCAN_eV": 0.69, "reference_sites_in_r²SCAN": [{"share": 0.5, "neighbours": "4 Hf at 2.14 to 2.25 Å", "Bader_charge_e": -1.35, "shift_from_the_mean_eV": 0.24}, {"is_this_atom's": true, "share": 0.5, "neighbours": "3 Hf at 2.04 to 2.14 Å", "Bader_charge_e": -1.29, "shift_from_the_mean_eV": -0.24}]}, {"line": "Hf 4f", "atom": "Hf7", "which": "the Hf whose bonds the defect changes most, or one of several such, which is on or near a site of its own, 2.6 Å from the nearest part of the defect", "neighbours_in_r²SCAN": "7 O at 2.02 to 2.25 Å and 1 Ag at 2.63 Å", "Bader_charge_in_r²SCAN_e": 2.59, "against": "the line of Hf in the perfect crystal", "shift_eV": {"r²SCAN": 0.74, "HSE06": 0.79, "PBEsol": 0.68}, "agreement_between_methods": "The three methods agree on the sign. They span 0.11 eV, or 15% of their mean size.", "parts_in_r²SCAN_eV": {"initial_state": 0.8, "screening": -0.06}, "alignment_and_images_included_in_r²SCAN_eV": 0.68, "reference_sites_in_r²SCAN": [{"neighbours": "7 O at 2.04 to 2.25 Å", "Bader_charge_e": 2.65}]}], "structure_in_r²SCAN": {"shape": "One Ag lies between the sites, with 4 O at 1.97 to 1.98 Å and 2 Hf at 2.63 Å.", "largest_force_eV_per_Å": 0.02, "triplet_above_the_closed_shell_at_this_structure_and_k_point_eV": 1.7, "nearest_and_most_shifted_atoms": {"columns": "atom, x, y and z (Å from the defect's middle), Bader charge (e), and initial-state shift (eV; Ag 3d, Hf 4f and O 1s) from its own site in the perfect crystal, or for one of the defect's own atoms from its reference", "rows": ["Ag1 0.000 0.000 0.000 +1.01 +8.21", "O2 -0.512 -1.703 0.859 -1.13 +2.10", "O3 0.512 1.704 -0.858 -1.13 +2.10", "O4 0.048 -0.893 -1.762 -1.13 +2.05", "O5 -0.048 0.893 1.763 -1.13 +2.05", "Hf6 1.976 0.223 -1.718 +2.59 +0.80", "Hf7 -1.976 -0.223 1.719 +2.59 +0.80", "O8 2.335 -1.244 -0.163 -1.35 +0.66", "O9 -2.336 1.244 0.165 -1.35 +0.66", "Hf10 -1.308 -2.500 -1.093 +2.65 +0.88", "Hf11 1.307 2.501 1.093 +2.65 +0.88", "O12 2.813 1.274 0.049 -1.35 +0.67", "O13 -2.814 -1.274 -0.048 -1.35 +0.67", "Hf14 1.301 -2.860 1.097 +2.65 +0.64", "Hf15 -1.301 2.860 -1.097 +2.65 +0.64", "O16 -1.852 1.324 -2.458 -1.35 +0.60", "O17 2.808 -1.310 -2.793 -1.33 +0.83", "O18 -2.808 1.311 2.794 -1.33 +0.83"]}, "references": {"Ag_Hf(-3)": "One Ag lies on a 7-fold site of Hf, with 7 O at 2.25 to 2.52 Å."}, "primitive_cell_Å": ["5.1136 0.0000 -0.0068", "0.0000 5.1816 0.0000", "-0.8647 0.0000 5.2237"], "supercell_matrix": [[-1, 2, -1], [1, 2, 1], [2, -1, -1]], "nearest_image_Å": 12.4}, "run_times": ["r²SCAN relaxation in VASP, with core levels and a triplet's single point, 2 runs (144 to 145 atoms): 773 to 1,074 s each on 16 vCPUs (AMD EPYC).", "r²SCAN relaxation of the perfect cell in VASP, with core levels and Bader charges (144 atoms): 341 s on 16 vCPUs (AMD EPYC).", "r²SCAN single point in VASP, and its Bader charges in critic2, 3 runs (144 to 145 atoms): 256 to 287 s each on 16 vCPUs (AMD EPYC, Intel Xeon).", "r²SCAN single points without a core hole and with each, in VASP, from a semilocal warm-up, 4 runs (144 to 145 atoms): 441 to 1,858 s each on 16 vCPUs (AMD EPYC).", "HSE06 single point without a core hole, in VASP, from a semilocal warm-up, 2 runs (144 to 145 atoms): 1,096 to 1,268 s each on 16 vCPUs (AMD EPYC, Intel Xeon).", "HSE06 single point with a core hole, in VASP, from a semilocal warm-up, 5 runs (144 to 145 atoms): 1,254 to 1,996 s each on 16 vCPUs (AMD EPYC, Intel Xeon).", "PBEsol single points without a core hole and with each, in VASP, from a semilocal warm-up, 3 runs (144 to 145 atoms): 370 to 732 s each on 16 vCPUs (AMD EPYC).", "PBEsol single point without a core hole, in VASP, from a semilocal warm-up (144 atoms): 222 s on 16 vCPUs (AMD EPYC)."]}